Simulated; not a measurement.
{"formula": "Sc2(TeO3)3", "space_group": "P2_1/c", "property": "Bader charges", "method": {"name": "r²SCAN, with Bader's analysis of the density", "program": "our DFT code", "known_error": "In our tests on over 100 crystals, our DFT code's and VASP's mean charges of an element differed by 0.01 e in the median, and by about 0.3 e at most, in perchlorates, where our DFT code's match a calculation with all the electrons."}, "notes": ["Sites are numbered by element in the order of the structure's list, and are given only where an element's atoms differ by 0.05 e or more.", "A Bader charge is not an oxidation state: in a salt it's usually smaller, and in an alloy it also counts how the atoms share the space.", "Our own script averages the atoms' charges, and gives any maximum of the density on a bond between two like atoms of a non-metal or metalloid to those atoms.", "The values leave out spin–orbit coupling.", "The remaining notes are on the crystal's structure and ground state.", "A real form can lie above another if it is made at high pressure or temperature. DFT can also misrank two forms, as r²SCAN puts rutile above anatase, and hcp Co above bcc.", "The gap in r²SCAN is typically 20 to 30% too narrow, by our tests."], "caution": "The crystal's structure or ground state is in some doubt; see the notes after the results.", "structure": {"cell": {"a": 5.26, "b": 24.391, "c": 7.402, "beta": 116.52}, "sites": [["Sc", "4e", 0.1213, 0.16, 0.129], ["Sc", "4e", 0.1653, 0.0291, 0.3644], ["Te", "4e", 0.2213, 0.6164, 0.0203], ["Te", "4e", 0.445, 0.5643, 0.6025], ["Te", "4e", 0.5088, 0.2235, 0.8394], ["O", "4e", 0.0405, 0.5468, 0.9462], ["O", "4e", 0.0578, 0.6191, 0.1988], ["O", "4e", 0.1424, 0.7257, 0.4305], ["O", "4e", 0.1858, 0.6159, 0.6119], ["O", "4e", 0.1892, 0.5166, 0.4082], ["O", "4e", 0.3054, 0.184, 0.9485], ["O", "4e", 0.4163, 0.0908, 0.2914], ["O", "4e", 0.4207, 0.2034, 0.3704], ["O", "4e", 0.4651, 0.5278, 0.8363]], "relaxed_in": "r²SCAN", "starting_structure": "a measured one from the Crystallography Open Database"}, "values": {"mean_charges_e": {"Sc": 2.16, "Te": 2.38, "O": -1.28}, "charges_of_unlike_sites_e": {"O1": -1.28, "O2": -1.3, "O3": -1.24, "O4": -1.28, "O5": -1.25, "O6": -1.28, "O7": -1.29, "O8": -1.26, "O9": -1.3}, "mean_basin_volumes_Å3": {"Sc": 8.5, "Te": 19.4, "O": 15.2}}, "ground_state": {"method": "r²SCAN", "program": "our DFT code", "energy_above_hull_meV_per_atom": 7, "magnetic_order": "none"}, "notes_on_the_results": {"notes": ["The remaining notes are on the crystal's structure and ground state.", "The crystal lies 7 meV per atom above another structure of this formula, one built by analogy with a form of In₂Te₃O₉, in space group Pnma."]}, "run_times": {"this_property": ["Our DFT code, r²SCAN single point with Bader charges (56 atoms, 48 k-points): 63 s on 16 vCPUs (AMD EPYC)."]}}